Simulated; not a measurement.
{"formula": "Sr5Mo2P7", "space_group": "P-1", "property": "relaxed structure and formation energy", "method": {"name": "r²SCAN+rVV10", "program": "dft"}, "notes": ["A learned potential took the relaxation's first steps, and DFT finished it. No distortion of lower symmetry was looked for, except any that an order of spins or orbitals brings, so the crystal may be unstable against one.", "The hull is built from a list of measured and predicted phases of these elements, in the same method. Most of those were relaxed by a learned potential and then loosely by DFT, which in a few left the potential's cell as it was.", "In our tests the cohesive energies of 22 transition metals missed by 0.4 eV per atom on average, and a compound carries its elements' errors in proportion.", "A label such as Sr1 counts that element's sites, in the structure's order.", "Our list of phases has no other structure of this formula, so none was compared."], "caution": "Some of these results are doubtful; see the notes after them.", "structure": {"cell": {"a": 7.468, "b": 10.514, "c": 10.62, "alpha": 114.59, "beta": 98.94, "gamma": 91.23}, "sites": [["Sr", "2i", 0.0909, 0.2259, 0.0886], ["Sr", "2i", 0.2198, 0.0054, 0.3857], ["Sr", "2i", 0.2267, 0.4062, 0.8431], ["Sr", "2i", 0.3489, 0.5915, 0.3454], ["Sr", "2i", 0.3738, 0.8488, 0.7693], ["Mo", "2i", 0.0757, 0.3656, 0.4772], ["Mo", "2i", 0.3861, 0.7827, 0.0939], ["P", "2i", 0.0792, 0.8071, 0.4983], ["P", "2i", 0.101, 0.5738, 0.6852], ["P", "2i", 0.141, 0.6609, 0.1094], ["P", "2i", 0.2646, 0.9652, 0.0575], ["P", "2i", 0.3409, 0.303, 0.4008], ["P", "2i", 0.421, 0.1331, 0.6963], ["P", "2i", 0.4666, 0.3535, 0.0841]], "relaxed_in": "r²SCAN+rVV10", "before_relaxation": {"source": "a calculated one from the Alexandria database", "space_group": "P-1", "cell": {"a": 7.509, "b": 10.576, "c": 10.688, "alpha": 114.57, "beta": 99.07, "gamma": 91.08}, "sites": [["Sr", "2i", 0.0903, 0.2265, 0.0899], ["Sr", "2i", 0.2213, 0.0062, 0.3875], ["Sr", "2i", 0.2277, 0.4071, 0.8448], ["Sr", "2i", 0.3501, 0.5923, 0.346], ["Sr", "2i", 0.3751, 0.8491, 0.7706], ["Mo", "2i", 0.075, 0.3649, 0.4766], ["Mo", "2i", 0.3851, 0.7825, 0.0938], ["P", "2i", 0.0793, 0.8073, 0.4977], ["P", "2i", 0.103, 0.573, 0.6848], ["P", "2i", 0.1402, 0.6605, 0.1093], ["P", "2i", 0.2636, 0.9654, 0.0574], ["P", "2i", 0.3399, 0.3014, 0.399], ["P", "2i", 0.4219, 0.1336, 0.6963], ["P", "2i", 0.4668, 0.3531, 0.0847]]}}, "values": {"formation_energy_eV_per_atom": -1.008, "energy_above_hull_meV_per_atom": 99, "cohesive_energy_eV_per_atom": 4.33, "band_gap_eV": 0.68, "gap_is_direct": false, "least_direct_gap_eV": 0.71, "density_g_per_cm3": 3.77, "volume_Å3_per_atom": 26.63, "magnetic_order": "none", "dimensions_of_bonding": 3, "is_polar": false, "nearest_neighbours_Å": {"Mo–P": 2.26, "Sr–P": 2.97}, "neighbours": {"Sr1": "6 P at 2.97 to 3.30 Å [distorted SrP₆ trigonal prism]", "Sr2": "7 P at 3.04 to 3.55 Å and 1 Mo at 3.45 Å", "Sr3": "7 P (6 at 2.97 to 3.15 and 1 at 3.72 Å) and 3 Mo (1 at 3.67, 1 at 3.71 and 1 at 3.77 Å)", "Sr4": "7 P at 3.05 to 3.65 Å [2 more P at 4.37 to 4.50 Å]", "Sr5": "7 P at 3.04 to 3.41 Å", "Mo1": "4 P (2 at 2.26, 1 at 2.32 and 1 at 2.35 Å) and 1 Mo at 2.94 Å [MoP₄ tetrahedron, angles 102 to 115°]", "Mo2": "4 P at 2.26 to 2.30 Å [MoP₄ tetrahedron, angles 104 to 112°]", "P1 and P3": "1 Mo at 2.26 to 2.28 Å and 5 Sr (4 at 2.99 to 3.20 and 1 at 3.55 to 3.72 Å)", "P2": "2 Mo at 2.32 and 2.35 Å (78° apart) and 4 Sr (3 at 2.97 to 3.22 and 1 at 3.65 Å)", "P4, P5, P6 and P7": "1 Mo at 2.26 to 2.30 Å and 5 Sr at 2.97 to 3.55 Å"}, "shortest_distances_of_other_pairs_Å": {"Sr–Sr": 3.91}, "lowest_mixture_of_other_formulas": [{"formula": "SrP", "space_group": "P-62m", "share_of_atoms": 0.714, "formation_energy_eV_per_atom": -1.258, "structure_is_from": "the Materials Project"}, {"formula": "MoP", "space_group": "P-6m2", "share_of_atoms": 0.286, "formation_energy_eV_per_atom": -0.726, "structure_is_from": "the Materials Project"}], "energy_above_that_mixture_meV_per_atom": 99}, "notes_on_the_results": {"notes": ["With a gap as narrow as this crystal's, r²SCAN+rVV10 can put the wrong valley lowest, as it does in Ge.", "Through its 6 to 7 P, each Sr shares faces with 1 to 3 Sr and 0 to 1 Mo, edges with 6 to 9 Sr and 1 to 3 Mo, and corners with 5 to 9 Sr and 2 to 3 Mo. Through its 4 P, Mo1 shares edges with 6 Sr and 1 Mo, and corners with 6 Sr. Through its 4 P, Mo2 shares a face with 1 Sr, edges with 6 Sr, and corners with 5 Sr.", "The formation energy is relative to fcc Sr (ferromagnetic in r²SCAN+rVV10, unlike the real metal; the moments lower that metal by about 8 meV per Sr atom), bcc Mo and black P (measured enthalpies usually start from red P or else from white P, which lies higher).", "No moments survive from a start with parallel spins.", "The band gap is indirect, from the zone-boundary point k = (0, 0.5, 0) to the zone-boundary point k = (0.5, 0, −0.5). The least direct gap lies at the zone-boundary point k = (0, 0.5, 0). Here k is in the reciprocal axes of the conventional cell.", "At its size, the gap in r²SCAN+rVV10 is typically 20 to 40% too narrow, by our tests, and can be under half the real one."], "on_the_method": {"known_error": "On compounds with a large volume per atom in our tests, it missed measured formation enthalpies by 0.06 eV per atom and volumes by 1.7% on average. Its competing phases and elements may have used any of our builds. Put on one zero, their energies agreed within 0.13 meV per atom in nine of ten, but about one magnetic run in fifty ended in another state."}}, "run_times": {"relaxation_and_ground_state": ["The learned potential PET-MAD, first guess at the structure, which DFT may not use (28 atoms): 15 s on 4 vCPUs (Intel Xeon).", "r²SCAN+rVV10 single point, 3 runs (28 atoms): from 12 s (12 k-points, spin-polarised) to 33 s (64 k-points) on 16 vCPUs (AMD EPYC), summing to 64 s.", "r²SCAN+rVV10 relaxation (28 atoms, 36 k-points, 5 steps): 25 s on 16 vCPUs (AMD EPYC).", "r²SCAN+rVV10 single point with band energies, 3 runs (28 atoms, 36 k-points): from 23 s (bands at 15 k-points) to 36 s (bands at 146 k-points) on 16 vCPUs (AMD EPYC), summing to 87 s.", "Together these used 48 vCPU-minutes."]}}